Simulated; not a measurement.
{"formula": "Na2MnI2Cl2", "space_group": "C2/m", "property": "orbital make-up of the electronic states", "method": {"name": "r²SCAN+U+rVV10 (U = 1.7 eV on Mn), with Löwdin's projections of the states", "program": "our DFT code", "known_error": "In our tests on eleven compounds of Cr to Ni, VASP's U, which acts on other orbitals than our DFT code's, gave the d states 1 to 9 points more of the valence edge, in one made the lowest empty state another band's, and moved the d states' centre up by up to 0.4 eV and the anion's p down by up to 0.6 in the five where those were compared, while another choice of orbitals often changes a share by 10 to 60% of itself."}, "notes": ["Our DFT code projects the states on free atoms' orbitals, made orthogonal by Löwdin's method, and our own script averages over energy, so counts and shares are approximate.", "A shell's centre is the mean energy of the middle 80% of its filled states, over all its element's atoms, and its marks are the means around their 10% and 90% points. Its count includes its share of the bonds, so a formally empty shell has one too.", "Energies are from the valence-band top, and states are counted down to −12 eV, or −17 for I 5p and Cl 3p. A shell may have gaps between its marks, so its centre is a mean and needn't be a level. Weight in a distant band can pull a mark far out, and the centre too.", "The U lowers the filled states of the shell that it acts on and raises the empty ones, so these figures depend on its size.", "The shares of the highest filled and the lowest empty state are means over any states that are degenerate with them. Those within 0.3 eV can differ, since a flatter band nearby can outweigh that state.", "The rest of the states lies in shells that aren't named, such as most elements' outer s, or in no orbital, as between the atoms. Most metals' empty p shells aren't projected on, so their neighbours' counts and shares take in part of that weight.", "These states are calculated without spin–orbit coupling, which would split I 5p.", "The remaining notes are on the crystal's structure and ground state.", "In our tests on five chlorides and bromides, the gap in r²SCAN with a U was up to 1.5 eV too narrow.", "With spin–orbit coupling a gap in r²SCAN+U+rVV10 is usually too narrow, so it needn't be nearer the real one than the gap without.", "r²SCAN+U+rVV10 can choose the wrong magnetic order, or give one to a crystal that really has none."], "structure": {"cell": {"a": 14.189, "b": 4.255, "c": 7.168, "beta": 112.06}, "sites": [["Na", "4i", 0.236, 0, 0.7238], ["Mn", "2a", 0, 0, 0], ["I", "4i", 0.4078, 0, 0.1709], ["Cl", "4i", 0.1505, 0, 0.313]], "relaxed_in": "r²SCAN+U+rVV10 (U = 1.7 eV on Mn)", "starting_structure": "a calculated one from the Alexandria database"}, "values": {"filled_shells": {"Mn 3d": {"electrons_per_atom": 5.2, "centre_eV": -3.37, "lower_mark_eV": -4.1, "upper_mark_eV": -1.3}, "I 5p": {"electrons_per_atom": 5.6, "centre_eV": -1.28, "lower_mark_eV": -3.1, "upper_mark_eV": -0.4}, "Cl 3p": {"electrons_per_atom": 5.7, "centre_eV": -2.41, "lower_mark_eV": -3.7, "upper_mark_eV": -1.1}}, "shares_within_0.3_eV_of_the_valence_band_top_percent": {"I 5p": 66, "Mn 3d": 16, "Cl 3p": 16, "the rest": 2}, "shares_within_0.3_eV_of_the_conduction_band_bottom_percent": {"Mn 3d": 87, "Cl 3p": 1, "I 5p": 1, "the rest": 11}, "shares_of_the_highest_filled_state_percent": {"I 5p": 87, "Mn 3d": 12, "Cl 3p": 1, "the rest": 1}, "shares_of_the_lowest_empty_state_percent": {"Mn 3d": 76, "Cl 3p": 2, "the rest": 22}}, "ground_state": {"method": "r²SCAN+U+rVV10", "program": "our DFT code", "energy_above_hull_meV_per_atom": 42, "magnetic_order": "antiferromagnetic"}, "run_times": {"this_property": ["Our DFT code, r²SCAN+U+rVV10 single point with density of states (14 atoms, 48 k-points, 567-point k-mesh for the density of states, spin-polarised): 2.3 min on 16 vCPUs (Intel Xeon)."]}}